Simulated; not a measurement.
{"material": "P-3m1 La₂O₃(0001) on P6₃/mmc Co(0001)", "what": "A dielectric film's permittivity, and the inverse capacitance of its ideal interface, calculated in r²SCAN+rVV10", "check_against_measurements": "The interface capacitance from this method failed its check against measurements, so it is only an ideal, abrupt interface's and shouldn't be taken for a real device's. On six measured capacitors it did worse than guessing, being about 60 m²/F too low for two of amorphous Al₂O₃, for which sapphire stood in, and from 7 too low to 9 too high for the others. The permittivities were far better than guessing, but also missed the bars that were set beforehand: the static one through a few crystals with soft modes, and the electronic one narrowly.", "cell": {"method": "Both lattices are from r²SCAN+rVV10 in VASP, and the electrode is strained to fit the film. This is the pair's smallest fit, whose faces needn't be those that would grow. The learned potential PET-MAD, with D3's dispersion, relaxed 32 placings and chose the endings and how the two lie. The potential has no spin, so it held the electrode rigid, with stand-ins for any Fe or Co. r²SCAN+rVV10 in our DFT code then relaxed the stack to 0.01 eV/Å, within any symmetry that it nearly had, and with the electrode's last 3 Å held where that potential left it. In DFT the electrode started as a ferromagnet. It wasn't searched for unstable modes, and nothing tests whether the two would react.", "film": {"bulk_lattice_lengths_A": [3.924, 3.924, 6.077], "atoms": 60, "thickness_between_outer_atoms_A": 23.0, "plane_at_the_interface_before_relaxing": "3 O"}, "electrode": {"bulk_lattice_lengths_A": [2.466, 2.466, 4.003], "atoms": 42, "thickness_between_outer_atoms_A": 9.8, "plane_at_the_interface_before_relaxing": "7 Co", "strain_in_the_plane": "+4.2% and +4.2%"}, "shortest_distance_across": "2.13 Å, from the electrode's Co to the film's O"}, "definitions": "The permittivity is along the film's normal. For a film of thickness t, 1/C per area is t/(ε ε₀) plus this one interface's inverse capacitance, and a capacitor's other interface adds its own. t counts from where the film would begin if all its atoms had the density of its middle, and each Å by which that plane is moved into the film adds 11.29/ε m²/F. A negative value only means that the film acts thinner than t. The added oxide thickness is the same quantity in Å of SiO₂. The electrode's imperfect screening is included. A small part of that, the Fermi level's rise within its bands, was worked out from its levels outside the program. Here t counts from 1.13 Å above the electrode's highest atom. Our DFT code's own output counts t from the input's dielectric_boundary, midway between the two sides, and lacks that small part, so it prints another value.", "with_relaxed_ions": {"method": "r²SCAN+rVV10, with electrons drawn in by a charged sheet over the film. The ions relax in its field, at 0 K, with the film free along its normal and in shear but clamped in its plane. Constant forces cancel those that the first relaxation left.", "program": "our DFT code", "no_value": "It ran out of memory."}, "with_frozen_ions": {"method": "r²SCAN+rVV10, on 5×5 k-points with 0.15 eV of Gaussian smearing. A charged sheet over the film draws in 3×10¹² electrons per cm², and the values come from a straight line through the potential's change in the film. The ions are frozen.", "program": "Our DFT code (PAW, 500 eV)", "known_error": "The permittivity was 5% too high on average, against 36 measured crystals. This inverse capacitance wasn't compared with measurements. A k-mesh twice as fine moved it by up to 0.3 m²/F on ten electrodes. VASP repeated it within 0.5 on five of the six stacks that had a value in both codes.", "moment_of_the_cell_bohr_magnetons": 75.6, "errors_from_the_lines_bend_and_any_leak_alone": {"permittivity": 0.04, "inverse_capacitance_m2_per_F": 0.3}, "electronic_permittivity": 4.42, "inverse_interface_capacitance_m2_per_F": -1.4, "added_oxide_thickness_A": -0.5}, "bulk_crystal": {"method": "The dielectric response of the film's bulk crystal in r²SCAN+rVV10, along the film's normal, at 0 K and in a fixed cell", "program": "our DFT code", "known_error": "Against measurements, the electronic value was 5% too high on average (41 crystals). The static one was a median of 5% off (43), but up to 60% too high where a mode is soft, and over three times too high in rutile.", "pressure_at_this_lattice_GPa": 0.3, "static_permittivity": 24.9, "electronic_permittivity": 4.42}, "structure": {"about": "As relaxed above. The first 60 atoms are the film's.", "cell_in_the_plane_A": [[0.0, 6.797], [-5.886, -3.398]], "symbols": "O La O La O O La O La O O La O La O O La O La O O La O La O O La O La O O La O La O O La O La O O La O La O O La O La O O La O La O O La O La O Co Co Co Co Co Co Co Co Co Co Co Co Co Co Co Co Co Co Co Co Co Co Co Co Co Co Co Co Co Co Co Co Co Co Co Co Co Co Co Co Co Co", "positions_A": "-3.80 2.35 40.34; -1.84 1.22 39.73; -3.80 0.09 38.22; -3.80 2.35 36.74; -1.84 1.22 36.08; -3.80 2.36 34.30; -1.84 1.22 33.64; -3.80 0.09 32.15; -3.80 2.36 30.66; -1.84 1.23 30.00; -3.80 2.36 28.21; -1.84 1.23 27.55; -3.81 0.09 26.06; -3.79 2.36 24.57; -1.84 1.23 23.96; -3.75 2.34 22.11; -1.83 1.23 21.43; -4.10 -0.09 19.88; -3.79 2.39 18.45; -1.83 1.25 18.92; 0.12 2.35 40.34; -3.80 4.62 39.73; -5.76 -3.31 38.22; 0.12 2.35 36.74; -3.80 4.62 36.08; 0.12 2.36 34.30; -3.80 -2.18 33.64; 0.12 0.09 32.15; 0.12 2.36 30.66; -3.80 -2.17 30.00; 0.12 2.36 28.21; -3.80 -2.17 27.55; 0.14 0.09 26.06; 0.12 2.36 24.57; -3.80 -2.16 23.90; 0.07 2.34 22.11; -3.80 -2.16 21.46; -5.44 3.34 19.88; 0.13 2.37 18.45; -3.79 4.65 17.31; -1.84 5.75 40.34; 0.12 4.62 39.73; -1.84 3.49 38.22; -1.84 5.75 36.74; -5.76 1.22 36.08; -1.84 5.75 34.30; 0.12 4.62 33.64; -1.84 3.49 32.15; -1.84 5.76 30.66; 0.12 4.62 30.00; -1.84 5.76 28.21; 0.13 4.63 27.56; -1.83 3.51 26.06; -1.83 5.77 24.57; 0.13 4.63 23.90; -1.83 -0.97 22.11; 0.13 4.64 21.46; -1.85 3.87 19.88; -1.84 -1.02 18.45; -5.75 1.25 17.39; -5.46 -0.18 6.00; -4.34 0.79 7.91; -5.47 -0.19 9.92; -4.35 0.79 11.84; -5.43 -0.23 13.90; -4.38 0.84 15.81; -2.94 0.31 6.00; -1.82 1.28 7.91; -2.96 0.30 9.92; -1.82 1.27 11.80; -2.98 0.33 13.82; -1.83 1.26 15.70; -3.78 -2.12 6.00; -2.66 -1.15 7.91; -3.79 -2.13 9.94; -2.65 -1.15 11.84; -3.79 -2.14 13.77; -2.83 -1.08 15.71; -0.41 0.79 6.00; -5.18 -1.64 7.91; -0.42 0.77 9.92; -5.21 -1.64 11.84; -0.45 0.73 13.82; -5.19 -1.84 15.71; -1.25 5.16 6.00; -0.13 6.13 7.91; -1.27 5.15 9.92; -0.14 6.11 11.84; -1.32 5.13 13.90; -0.19 6.05 15.81; -2.10 2.73 6.00; -0.97 3.71 7.91; -2.09 2.73 9.92; -0.98 3.70 11.84; -2.06 2.72 13.82; -0.92 3.68 15.81; -4.62 2.25 6.00; -3.50 3.22 7.91; -4.63 2.24 9.92; -3.50 3.19 11.84; -4.62 2.28 13.90; -3.36 3.29 15.71"}, "run_times": ["structure search with the learned potential PET-MAD and D3 (102 atoms): 145 s on 16 vCPUs (AMD EPYC).", "r²SCAN+rVV10 relaxation of the stack in our DFT code (102 atoms): 1,593 s on 32 vCPUs (AMD EPYC).", "r²SCAN+rVV10 gating of the stack with frozen ions in our DFT code (102 atoms): 1,699 s on 60 vCPUs (Intel Xeon).", "r²SCAN+rVV10 gating of the stack in our DFT code, with no result: 4,003 s on 60 vCPUs (Intel Xeon).", "r²SCAN+rVV10 dielectric response of the bulk crystal in our DFT code (5 atoms): 27 s on 16 vCPUs (AMD EPYC)."]}